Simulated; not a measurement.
{"subject": "Diffusion of one Ga adatom on fcc Co(100)", "series": ["Adatoms on fcc Co(100), in which the adatom changes", "Ga adatoms on metals' fcc (100) faces, in which the substrate's metal changes"], "substrate": "The cell has Co₈₀ and one adatom, in 10.06 × 10.06 Å at 90°, and is 22.8 Å high. It was cut from the fcc crystal (a = 3.557 Å in RPBE), with close-packed rows along x, and its lowest 32 atoms are held. In RPBE the slab's moments of over 0.3 μB are all parallel. The clean slab was relaxed in each semilocal method, also from one random shake, which found nothing lower by over 0.02 eV. No other reconstruction was tried, whatever the real face does.", "method": {"RPBE": "Plane-wave PAW in the DFT code, with a cutoff of 420 eV (the middle of a smooth one), 3 × 3 k-points centred on Γ, Gaussian smearing of 0.15 eV extrapolated to zero, and a dipole correction. Spin is collinear, with a free moment. Each site and saddle is converged to 0.03 eV/Å on DFT's own forces, and each saddle's DFT curvature along its path is negative or nearly zero, unless a doubt says otherwise. Forces had an SCF tolerance of 1e-6 eV an atom, which is looser than the default. Each energy had the default, and the program's search for lower electronic states. In a magnetic slab that search keeps the order of the slab's moments.", "r²SCAN+rVV10": "Converged in the same way at its own lattice constant (-1.5%), with a cutoff of 510 eV. Its points began at RPBE's, and it had no search of its own for other sites or paths.", "search": "The learned potential PET-OMat-S v1.0.0, corrected to this case's 183 RPBE points, proposed the structures. From 5 unlike places it found 19 sites and traced 74 paths between sites, and 6 exchanges with one surface atom, of which DFT followed the lowest if it came within about 0.6 eV of the hops. Every energy here is DFT's, but which sites a saddle joins, and the stability of each point in other directions, rest on that corrected potential. An exchange that DFT didn't follow can still end far below the adatom's lowest site.", "left_out": "The energies have no zero-point or thermal part, and no spin–orbit coupling. The cell is neutral, and the surface has no defects but those named."}, "known_errors": ["Against 87 measured barriers on flat faces, mostly of metals, r²SCAN+rVV10's median error is 26% (0.08 eV), more often too high than too low, which misses our mark of 20%. Between cases that share an adatom or a substrate and differ by over 0.1 eV, it has the right order in 169 of 186 pairs, with a mean error of 47% of the mean difference. The measurements have errors too, and those of different laboratories sometimes differ severalfold. On the 67 that all three have, the median errors are 25% in r²SCAN+rVV10, 26% in PBEsol and 19% in RPBE.", "Against 26 measured adsorption energies of metal atoms, nearly all on metals, r²SCAN+rVV10's median error is 26% (0.53 eV; always guessing the measured median gives 15%), and it binds too strongly in 21. That misses our mark of 10%.", "A harder search from other starts, begun on another potential, was made for 24 random cases of this sort. It changed none of 31 barriers by over 0.03 eV, and 2 more had a value in only one of the searches. Rearranged structures are only met by chance, and it met one over 0.1 eV below the usual search's lowest in 1 of those cases. In one its lowest site was 1.6 eV (20%) higher.", "In 15 random cases on flat metals, two more layers with a finer k-mesh and more vacuum changed barriers by a mean of 0.01 eV (2% of their mean size) and at most 0.03 eV, and adsorption energies by a mean of 0.04 eV (1% or less of their mean size) and at most 0.14 eV. In 1 case the larger cell gave no barrier. In one more the two cells' lowest sites were unlike structures, 2.8 eV apart.", "In 11 random cases on flat metals, a wider cell changed barriers by a mean of 0.01 eV (3% of their mean size) and at most 0.07 eV, and adsorption energies by a mean of 0.04 eV (1% of their mean size) and at most 0.11 eV. In one more the two cells' lowest sites were unlike structures, 1.1 eV apart."], "meanings": "An adsorption energy is from the clean slab and the free atom, and is negative where the atom binds. A barrier for hopping is the highest saddle on the lowest route that was found from the adatom's lowest site to a copy of it, less that site's energy. A structure counts as rearranged, and not as a site, if an atom of the slab has left its place, or if the adatom lies over 2 Å below where it would touch the slab from above (by covalent radii).", "doubts": ["Some of these results are doubtful; see the notes after them."], "energies_eV": {"adsorption energy": {"RPBE": -2.923, "r²SCAN+rVV10": -3.546}}, "not_found": ["RPBE has no barrier for hopping in the easiest direction, as its search ended with no route whose site and highest saddle it had both matched to converged ones."], "sites_and_saddles_in_RPBE": {"lowest site": {"place": "a fourfold hollow", "nearest_neighbours_A": "4 Co at 2.50", "height_over_the_clean_slab's_outermost_atom_A": 1.75, "most_displaced_atom_of_the_slab": "Co, by 0.03 Å", "adatom's_Bader_charge_e": 0.13, "adatom's_Hirshfeld_moment_muB_along_the_top_layer's": -0.13, "change_in_the_work_function_eV": -0.03, "atoms_around_the_adatom_A": "Ga 0.00 0.00 0.00; Co -1.28 1.28 -1.73; Co -1.28 -1.28 -1.73; Co 1.28 -1.28 -1.73; Co 1.28 1.28 -1.73; Co 0.00 0.00 -3.46"}}, "clean_surface": {"work_function_eV": {"RPBE": 4.36, "r²SCAN+rVV10": 4.43}, "top_layer's_d_band_centre_from_the_Fermi_level_eV": {"RPBE": {"Co": -1.45}}, "largest_Hirshfeld_moment_of_an_atom_muB": {"RPBE": 1.9, "r²SCAN+rVV10": 1.97}}, "free_atom": {"moment_muB": {"RPBE": 1.0, "r²SCAN+rVV10": 1.0}}, "notes_on_the_results": {"doubts": ["The search in RPBE stopped at its limit of paths or time, with rival routes untraced, so a barrier may be too high."]}, "run_times": ["r²SCAN+rVV10 relaxation of a bulk metal in the DFT code (1 atoms): 13 s on 8 vCPUs (AMD EPYC).", "r²SCAN+rVV10 relaxation of a clean slab (80 atoms): 447 s on 16 vCPUs (AMD EPYC).", "RPBE relaxation of a bulk metal in the DFT code (1 atoms): 6 s on 8 vCPUs (AMD EPYC).", "RPBE relaxation of a clean slab, 2 runs (80 atoms): 51 to 376 s each on 16 vCPUs (AMD EPYC, Intel Xeon).", "search for sites and paths on the learned potential PET-OMat-S v1.0.0 (81 atoms): 127 s on 8 vCPUs (Intel Xeon).", "RPBE single points that steer the search in the DFT code, 11 runs (81 atoms): 12 to 20 s each on one H100.", "search for sites and paths on the learned potential PET-OMat-S v1.0.0, corrected to the DFT points so far, 5 runs (81 atoms): 221 to 7,210 s each on 8 vCPUs (AMD EPYC, Intel Xeon).", "RPBE points that settle a minimum, and its search for lower states, in the DFT code, 9 runs (81 atoms): 72 to 219 s each on one H100.", "RPBE points that settle a saddle, and its search for lower states, in the DFT code, 7 runs (81 atoms): 38 to 123 s each on one H100.", "search for sites and paths on the learned potential PET-OMat-S v1.0.0, corrected to the DFT points so far, 5 runs (81 atoms): 622 to 5,758 s each on 16 vCPUs (AMD EPYC, Intel Xeon).", "RPBE single point of a clean slab, with the search for lower states, in the DFT code (80 atoms): 361 s on 16 vCPUs (AMD EPYC).", "RPBE states of a free atom in the DFT code (1 atoms): 42 s on 8 vCPUs (AMD EPYC).", "r²SCAN+rVV10 single point of a clean slab, with the search for lower states, in the DFT code (80 atoms): 563 s on 16 vCPUs (Intel Xeon).", "r²SCAN+rVV10 states of a free atom in the DFT code (1 atoms): 92 s on 8 vCPUs (AMD EPYC).", "r²SCAN+rVV10 points that settle a minimum, and its search for lower states, in the DFT code (81 atoms): 68 s on one H100."]}